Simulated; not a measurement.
{"formula": "BaAlSn", "space_group": "P-6m2", "property": "optical response and colour of a metal", "method": {"name": "r²SCAN", "program": "dft", "known_error": "In our tests on 21 metals, its reflectance near 633 nm missed the measured one by 4 percentage points in the median, but by 19 to 28 in copper, TiN and AuAl₂, and in an earlier test by 38 in VN."}, "notes": ["The spectrum is that of independent particles, without local fields or spin–orbit coupling. The free electrons' damping isn't calculated, but taken as 0.1 eV. The transitions between bands are smeared by 0.1 eV, and their lifetimes, which would smooth peaks and dips, are left out.", "A reflectance is a flat surface's at normal incidence, and the colour is that of its mirror reflection in daylight. They and ε are means over polarisations. The film is free-standing and has that mean ε, and the sunlight is AM1.5G. The sphere is far smaller than the wavelength, and a value for a range is a mean over photon energy. The dip is the lowest clear local minimum from 390 to 750 nm, and its place is only rough.", "The lowest plasmon is taken as the first energy at which ε₁ rises through zero with an ε₂ under 2, or under 5 if that zero is sharp. The strongest peak of energy loss can lie far higher. Over 8 eV ε₁ often grazes zero, so the plasmon can be many eV wide, and another zero could have counted. Its energy hasn't been tested against measurement."], "structure": {"cell": {"a": 4.646, "c": 5.225}, "sites": [["Ba", "1a", 0, 0, 0], ["Al", "1d", "1/3", "2/3", 0.5], ["Sn", "1f", "2/3", "1/3", 0.5]], "relaxed_in": "r²SCAN", "starting_structure": "a calculated one from the Materials Project"}, "values": {"unscreened_plasma_energy_of_free_electrons_eV": 3.35, "least_unscreened_plasma_energy_over_polarisations_eV": 2.33, "polarisation_of_plasmon_and_onset": "across c", "lowest_plasmon_eV": 10.78, "interband_onset_eV": 0.46, "reflectance_percent": {"450 nm": 36, "550 nm": 44, "633 nm": 44, "650 nm": 44}, "permittivity_at_633_nm": {"ε1": 9.7, "ε2": 16}, "dip_in_reflectance": {"wavelength_nm": 480, "reflectance_percent": 34}, "interband_ε2": {"0.5 eV": 0.82, "0.75 eV": 4.3, "1 eV": 18, "1.25 eV": 7.5, "1.5 eV": 9.1, "2 eV": 17, "3 eV": 15, "5 eV": 6.6}, "colour_CIELAB": {"L*": 71, "a*": 0, "b*": 8, "C*": 8}, "sunlight_absorbed_by_an_opaque_piece_percent": 58, "daylight_through_a_10_nm_film_percent": 29, "width_of_hyperbolic_range_eV": 0.16, "absorption_of_a_small_sphere_in_water_um2_per_um3": {"400 to 700 nm": 13, "700 to 1350 nm": 7.0}, "mean_interband_ε2_from_800_to_2500_nm": 8.5}, "ground_state": {"method": "r²SCAN", "program": "dft", "energy_above_hull_meV_per_atom": 15, "magnetic_order": "none"}, "notes_on_the_results": {"notes": ["The free electrons' plasma energy is 3.35 eV (3.8 across c and 2.3 along c). The plasmon is given for light polarised across c, where the crystal conducts best. That polarisation's ε₁ first rises through zero at 0.76 eV, but with an ε₂ of 5.5 that is too damped to count as a plasmon. The lowest zero that is sharp, or has little loss, is the plasmon at 10.78 eV. By axis, the lowest plasmons are: none under 8 eV (a zero at 0.76 eV is too damped) across c and 0.51 eV along c.", "Up to 8 eV, the mean ε₂ of the transitions between bands has local peaks of 18 at 1.0 eV, 17 at 2.1 eV and 16 at 3.1 eV. For light polarised across c, the ε₂ of the transitions between bands first reaches 1 at 0.46 eV. A clear window, in which it stays under 1 just above the plasmon, is looked for only where the plasmon lies under 5 eV.", "At 633 nm, by axis, ε is 13 + 21i across c and 2.6 + 8.0i along c. Depending on the polarisation, it reflects 49% across c and 34% along c, a contrast of 16 points by the unrounded values.", "Between 0.5 and 5 eV, a small sphere of it in water absorbs with its most prominent peak at 0.73 eV, where its cross-section for each volume is 11 μm² per μm³ and ε is −3.2 + 5.0i for the polarisation that absorbs most. By 5 eV that cross-section has risen further, to 88. The sphere's plasmon needs ε₁ near −3.5 and a small ε₂.", "From 0.55 eV to 0.71 eV the crystal is hyperbolic: ε₁ is negative for one polarisation and positive for another, and in both larger in size than ε₂. The loss matters least at 0.60 eV, where ε is −19 + 6.8i across c and 8.5 + 2.9i along c. Its lower end is set by the positive ε₁, and just beyond it ε is 3.0 + 3.7i along c. Its upper end is set by the negative ε₁, and just beyond it ε is −4.2 + 4.9i across c.", "The remaining notes are on the crystal's structure and ground state.", "Another structure of this formula, one from Alexandria in space group P6_3/mmc, lies 5 meV per atom below the crystal."]}, "run_times": {"this_property": ["r²SCAN single point with independent-particle optics (3 atoms, 900 k-points, 46 bands, k·p interpolation between the k-points): 26 s on 4 vCPUs (AMD EPYC)."]}}